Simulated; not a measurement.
{"formula": "Ag2V4O11", "space_group": "C2/m", "property": "point defect", "of": {"defect": "interstitial H"}, "method": {"name": "DD-RSH-CAM supercell at one k-point, with the atoms held where r²SCAN left them after a search in PBEsol, and corrected for its size", "program": "VASP 6.6.1, with our DFT code for the band gap and the permittivities, and pydefect 0.10.1 for the correction", "known_error": "Hydrogen's levels were 0.13 eV from measured ones on average in eight semiconductors."}, "notes": ["Charges from +1 to −1 were calculated, in a supercell of 102 atoms whose images lie 10.1 Å apart. There, at one mean-value k-point, away from Γ, VASP relaxed twelve defect structures with PBEsol, and then, with r²SCAN, the best at each charge that the defect held. A relaxation stops, often at its first step in the second functional, once it is predicted to gain under 4 meV more in the first or 8 meV in the second, and that gain is counted. One that runs out of steps may have up to 50 meV left. The size correction (after Kumagai and Oba) uses a static permittivity of 10 to 51 by axis.", "Only its likeliest places were calculated, so a lower one may have been missed. Only the nearest neighbours are listed, so longer bonds may be left out.", "The remaining notes are on the crystal's structure and ground state.", "r²SCAN puts Cu's and Ag's filled d levels too high, so such a compound's gap is typically 0.8 to 1.5 eV too narrow, and can close."], "caution": "Some of these results are doubtful; see the notes after them.", "values": {"host_band_gap_eV": 2.82, "stable_charges": [1, 0], "transition_levels": [{"charges": "+1/0", "above_valence_band_eV": null, "below_conduction_band_eV": null}]}, "structure": {"cell": {"a": 15.271, "b": 3.542, "c": 9.449, "beta": 127.24}, "sites": [["Ag", "4i", 0.1172, 0, 0.7261], ["V", "4i", 0.1461, 0, 0.15], ["V", "4i", 0.3663, 0, 0.5776], ["O", "2a", 0, 0, 0], ["O", "4i", 0.1652, 0, 0.4092], ["O", "4i", 0.1782, 0, 0.0172], ["O", "4i", 0.3187, 0, 0.3584], ["O", "4i", 0.3465, 0, 0.7819], ["O", "4i", 0.5005, 0, 0.3119]], "relaxed_in": "r²SCAN", "starting_structure": "a measured one from the Crystallography Open Database"}, "ground_state": {"method": "r²SCAN", "program": "our DFT code", "energy_above_hull_meV_per_atom": 4, "magnetic_order": "none"}, "notes_on_the_results": {"notes": ["VASP then ran DD-RSH-CAM on two of the defect's structures and on the perfect cell, with the atoms held. Those are the states that were stable in r²SCAN or might become so, and the hybrid hasn't tested any other charge. The valence-band top is the perfect cell's highest level, moved by r²SCAN's step from its k-point to the true top, and the gap of 2.8 eV is DD-RSH-CAM's by our DFT code. DD-RSH-CAM's share of exact exchange falls from 100% at short range to 16% at long range, which is the inverse of the crystal's electronic permittivity, and is half way between at 0.3 Å. Where a band edge is made of d levels whose shell isn't full, DD-RSH-CAM's gap can be far too wide: by 1 to 3 eV in the monoxides from MnO to NiO (Liu et al., 2020, J. Phys.: Condens. Matter 32, 015502). In our tests it is 0.7 eV too wide in TiO₂, whose shell is empty, and in LiCoO₂, whose cobalt has no moment, it is 6.5 eV where HSE06 gives 4.2.", "A carrier that is widely spread in r²SCAN isn't shown to be localised in the hybrid. In so small a cell its exchange with itself and the size correction then make its level too deep, so that isn't settled.", "As the Fermi level rises through the gap, the defect's charge goes from +1 to 0. (+1/0) isn't settled, and came out 1.87 eV above the valence-band top and 0.95 eV below the conduction-band bottom. No negative state was found to be stable in the gap.", "Counting from the valence-band top, the study from r²SCAN's energies, in HSE06's gap of 1.9 eV, has (+1/0) shallow, about 0.027 eV from the conduction-band bottom by a hydrogen-like model.", "At a charge of +1, it has 1 O at 0.97 Å. At a charge of 0, with one unpaired electron and 42% of the atoms' spin on one V, it has 1 O at 0.96 Å.", "At a charge of 0, DD-RSH-CAM leaves a force of 3.2 eV/Å, net of any in the perfect cell, on an atom, so that state might gain up to some tenths of an eV by relaxing."]}, "run_times": {"this_property": ["Our DFT code, r²SCAN DFPT permittivity and Born charges with their ground state (17 atoms, 120 k-points, further k-points of its own for the field's response): 30 s on 16 vCPUs (AMD EPYC).", "Our DFT code, RPA@r²SCAN dielectric matrix at one q-point with its ground state (17 atoms, 3 k-points, 849 empty bands, 150 eV screening cutoff): 18 s on 16 vCPUs (AMD EPYC).", "Our DFT code, DD-RSH-CAM single point (17 atoms, 81 k-points): 2.1 min on 16 vCPUs (AMD EPYC).", "Our DFT code, DD-RSH-CAM's screened stand-in single point with band energies (17 atoms, 81 k-points, bands at 8 k-points): 4.7 min on 16 vCPUs (AMD EPYC).", "Our DFT code, r²SCAN single point (17 atoms, 48 k-points): 9 s on 4 vCPUs (AMD EPYC).", "Our DFT code, HSE06 single point with band energies (17 atoms, 81 k-points, bands at 8 k-points): 3.9 min on 16 vCPUs (AMD EPYC).", "Our DFT code, r²SCAN single point with band energies (17 atoms, 108 k-points, bands at 4 k-points): 21 s on 4 vCPUs (AMD EPYC).", "Our DFT code, r²SCAN DFPT Γ-point phonons, permittivity and Born charges with their ground state (17 atoms, 120 k-points, further k-points of its own for the field's response): 73 s on 16 vCPUs (AMD EPYC).", "pydefect, finite-size charge corrections, 13 runs: 2 to 4 s each on 4 vCPUs, summing to 38 s.", "Its runs, timed or not, include those on the perfect crystal, and the semilocal search for the defect's structures."]}}